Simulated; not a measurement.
{"formula": "ThS2", "space_group": "Pnma", "property": "band gap under pressure", "method": {"name": "r²SCAN, from cells of slightly less and more volume with the shape and atoms relaxed, at 0 K", "program": "dft", "known_error": "In our tests of r²SCAN on nine mostly stiff crystals without moments, the gap's dE/d ln V was on average 1.0 eV from the measured one and its dE/dP 7 meV per GPa, though a soft crystal's error per GPa can be many times that."}, "notes": ["The slopes leave out spin–orbit coupling, which can change them.", "The remaining notes are on the crystal's structure and ground state.", "A real form can lie above another if it is made at high pressure or temperature. DFT can also misrank two forms, as r²SCAN puts rutile above anatase, and hcp Co above bcc.", "The gap in r²SCAN is typically 20 to 30% too narrow, by our tests."], "values": {"gap_slope_with_pressure_meV_per_GPa": -52.6, "gap_slope_with_log_volume_eV": 5.02, "least_direct_gap_slope_with_log_volume_eV": 5.02, "hydrostatic_bulk_modulus_GPa": 95.5}, "measured": ["Measured: bulk modulus 195 GPa."], "structure": {"cell": {"a": 7.287, "b": 4.31, "c": 8.648}, "sites": [["Th", "4c", 0.2499, 0.25, 0.1163], ["S", "4c", 0.3605, 0.25, 0.4287], ["S", "4c", 0.4729, 0.25, 0.8354]], "relaxed_in": "r²SCAN", "starting_structure": "a measured one from the Crystallography Open Database"}, "ground_state": {"method": "r²SCAN", "program": "dft", "energy_above_hull_meV_per_atom": 13, "band_gap_eV": 1.42, "band_gap_with_spin_orbit_eV": 1.35, "magnetic_order": "none"}, "notes_on_the_results": {"notes": ["With 2% less and more volume (steps of 0.02 in ln V), and the shape and atoms relaxed, the pressure changes by +2.02 and −1.80 GPa, which is a bulk modulus of 95.5 GPa. Each 1% of volume changes a by 0.29%, b by 0.42% and c by 0.28%.", "The r²SCAN gap changes by −98 meV when squeezed and by +103 meV when stretched, so dE/d ln V is 5.02 eV and dE/dP is −52.6 meV per GPa.", "The gap stays direct, so the least direct gap has nearly the same slope.", "The remaining notes are on the crystal's structure and ground state.", "The crystal lies 13 meV per atom above another structure of this formula, one from Alexandria in space group Fm-3m."]}, "run_times": {"this_property": ["r²SCAN relaxation in a fixed cell, 8 runs (12 atoms, 144 k-points): from 10 s (2 steps) to 16 s (4 steps) on 16 vCPUs (AMD EPYC), summing to 1.7 min.", "r²SCAN single point with band energies, 3 runs (12 atoms, 32 k-points): from 19 s to 22 s (both of those: bands at 40 k-points) on 4 vCPUs (AMD EPYC), summing to 60 s.", "Together these used 31 vCPU-minutes."]}}